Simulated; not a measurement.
{"formula": "HoAgPb", "space_group": "P6_3mc", "property": "surface energy and work function", "of": {"face": "(1 0 -1 2)", "terminations": ["half a plane of Ag, with Pb at 0.56 Å beneath it as cut", "half a plane of Ag, with Pb at 1.28 Å beneath it as cut"]}, "method": {"name": "r²SCAN on a slab", "program": "our DFT code", "known_error": "In our r²SCAN tests, work functions were 0.2 eV too low on average and up to 0.7 (37 faces of 16 crystals), and five elements' mean surface energies within 21% of measurement; compounds' are untested."}, "notes": ["The surface stress is rough: in our test on one face of a metal, it went from 0.8 to 1.9 N/m with the mesh and the thickness.", "The cut leaves half of one plane on each side, and a face that ends in a whole plane can have very different values.", "The cut breaks 13.2 Ho–Ag (3.05 to 3.65 Å), 11.3 Ho–Pb (3.20 to 3.45 Å), 7.6 Ag–Pb (2.85 to 2.98 Å) and 3.8 Ho–Ho (3.74 Å) bonds per nm², for the two new faces together.", "The slab's two sides differ, so its energy and stress are their means, and any pair of numbers is in the order of the terminations.", "The slab is bare and stoichiometric. A learned potential (PET-OMat) chose its cut and starting positions, from which r²SCAN relaxed it, with its middle held. A reconstruction may have been missed, and no other thickness was tried.", "The values leave out spin–orbit coupling.", "The remaining notes are on the crystal's structure and ground state.", "Ho is calculated as trivalent, with its 4f electrons held in the core, so their moment and levels are left out. Its PAW file is pslibrary's, regenerated with an added f projector that was set by agreement with VASP.", "The ground state's values with spin–orbit coupling are our DFT code's without it, plus the changes that VASP finds in r²SCAN, since our DFT code can't add it with our PAW files that hold 4f electrons in the core."], "caution": "Some of these results are doubtful; see the notes after them.", "structure": {"cell": {"a": 4.753, "c": 7.481}, "sites": [["Ho", "2a", 0, 0, 0], ["Ag", "2b", "1/3", "2/3", 0.1788], ["Pb", "2b", "1/3", "2/3", 0.7802]], "relaxed_in": "r²SCAN", "starting_structure": "a calculated one from the Materials Project", "slab": {"atoms": 60, "thickness_A": 13.8, "surface_cell": {"a": 9.51, "b": 11.12, "gamma": 90.0}}}, "values": {"mean_surface_energy_J_per_m2": 1.04, "work_function_eV": [3.67, 4.06], "mean_tensile_surface_stress_averaged_over_directions_N_per_m": 0.9, "outer_atoms_move_out_from_slab_middle_A": [{"Ag": -0.65}, {"Ag": -0.46}]}, "ground_state": {"method": "r²SCAN", "program": "our DFT code", "energy_above_hull_meV_per_atom": 0, "magnetic_order_without_4f_moments": "none"}, "notes_on_the_results": {"notes": ["Relaxing moves Ag atoms by up to 1.0 Å, so the values are of a face that has rearranged, and may no longer end as it was cut.", "Another cut of this face gives 1.02 J/m², as the mean of its two sides.", "The remaining notes are on the crystal's structure and ground state.", "Learned potentials relaxed some other structures of this formula and put them higher, and DFT didn't calculate them, so one may still be lower."]}, "run_times": {"this_property": ["The learned potential PET-OMat, first guess at the structure, which DFT may not use (6 atoms): 10 s on 4 vCPUs (AMD EPYC).", "The learned potential PET-OMat, screening and relaxations of candidate slabs, 3 runs (at most 112 atoms): from 35 s (1 face) to 5.4 min (12 faces) on 16 vCPUs (AMD EPYC), summing to 6.8 min.", "Our DFT code, r²SCAN relaxation in a fixed cell, 6 runs (cell with vacuum): from 23 s (12 atoms, 64 k-points, 6 steps) to 5.9 min (60 atoms, 16 k-points, 7 steps) on 16 vCPUs, summing to 13 min.", "Our DFT code, r²SCAN single point, 7 runs: from 33 s (12 atoms, 756 k-points) to 5.8 min (60 atoms, 30 k-points, cell with vacuum) on 16 vCPUs (AMD EPYC), summing to 12 min.", "Our DFT code, r²SCAN single point, 4 runs: from 31 s (6 atoms, 1,296 k-points) to 2.3 min (6 atoms, 1,536 k-points) on 4 vCPUs (AMD EPYC), summing to 5.4 min.", "Together these used 8.7 vCPU-hours.", "These runs were for 6 cuts of its faces together."]}}